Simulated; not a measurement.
{"formula": "Ba2Ir2InSn3", "space_group": "Cm", "property": "Bader charges", "method": {"name": "r²SCAN, with Bader's analysis of the density", "program": "our DFT code", "known_error": "In our tests on over 100 crystals, our DFT code's and VASP's mean charges of an element differed by 0.01 e in the median, and by about 0.3 e at most, in perchlorates, where our DFT code's match a calculation with all the electrons."}, "notes": ["Sites are numbered by element in the order of the structure's list, and are given only where an element's atoms differ by 0.05 e or more.", "A Bader charge is not an oxidation state: in a salt it's usually smaller, and in an alloy it also counts how the atoms share the space.", "Our own script averages the atoms' charges, and gives any maximum of the density on a bond between two like atoms of a non-metal or metalloid to those atoms.", "Electrons between the atoms, as in an electride, count as an atom's unless the density has a maximum there.", "The values leave out spin–orbit coupling."], "structure": {"cell": {"a": 12.491, "b": 4.422, "c": 7.753, "beta": 90.25}, "sites": [["Ba", "2a", 0, 0, 0], ["Ba", "2a", 0.1048, 0, 0.5031], ["Ir", "2a", 0.271, 0, 0.9985], ["Ir", "2a", 0.8311, 0, 0.5092], ["In", "2a", 0.3868, 0, 0.3053], ["Sn", "2a", 0.3843, 0, 0.6958], ["Sn", "2a", 0.7177, 0, 0.809], ["Sn", "2a", 0.7231, 0, 0.2009]], "relaxed_in": "r²SCAN", "starting_structure": "a calculated one from the Open Quantum Materials Database"}, "values": {"mean_charges_e": {"Ba": 1.24, "Ir": -1.42, "In": 0.12, "Sn": 0.08}, "charges_of_unlike_sites_e": {"Sn1": 0.1, "Sn2": 0.11, "Sn3": 0.02}, "mean_basin_volumes_Å3": {"Ba": 27.7, "Ir": 26.8, "In": 25.4, "Sn": 26.5}}, "ground_state": {"method": "r²SCAN", "program": "our DFT code", "energy_above_hull_meV_per_atom": 4, "magnetic_order": "none"}, "run_times": {"this_property": ["Our DFT code, r²SCAN single point with Bader charges (8 atoms, 432 k-points): 17 s on 16 vCPUs (AMD EPYC)."]}}